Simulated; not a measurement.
{"material": "V₃Pd on GaP(110)", "family": "metallic compounds on III–V and II–VI semiconductors", "design": {"semiconductor": "GaP", "face": "(110)", "contact": "V3Pd"}, "name": "V₃Pd on GaP(110)", "semiconductor": "GaP", "semiconductor_face": "(110)", "contact": "V3Pd", "contact_structure": "relaxed from COD 1523039", "contact_space_group": "Pm-3n", "spin": "none, so any magnetic order is left out", "terminating_element": null, "segregated_element": null, "method": "Periodic cells of alternating semiconductor and contact, each with two interfaces and its own orientation of the contact, which takes the strain. The learned potential PET-MAD chose each cell's endings and arrangement. Our DFT code then relaxed all but the semiconductor's middle in r²SCAN (PAW, 480 eV). A barrier joins r²SCAN's Fermi level to the bulk's HSE06 band edges through the electrostatic potential in that middle, with spin–orbit coupling in the valence edge. It and the interface energy are means of the cell's two interfaces. The interface energy is against the bulk semiconductor and the strained contact, whose strain energy is the learned potential's, at the chemical potentials given, which are in the middle of any range that is left free, and against the pure element for any added atoms. That with no reservoir has each cell at the potentials that favour it least, of those that the two crystals allow. A relaxation has settled once its forces are under 0.12 eV/Å and the next step promises under 0.03 eV, or once they are under 0.35 eV/Å and two steps have gained under 0.03 eV.", "check_against_measurements": {"summary": "This method failed its comparison with measurements on such contacts. Against 47 published barriers of cleanly laid contacts on III–V crystals, nearly all pure metals and two on an antimony-covered face, it was 0.30 eV off (root mean square), and 0.19 eV too low on average. The difference between two contacts on one crystal was 0.22 eV off, which is worse than the 0.17 eV of predicting none, though the difference between two semiconductors under one metal did beat that. These compounds, the ordered alloys and interface energies are unchecked. So these values are this method's, and aren't known to be a real contact's.", "properties": {}}, "notes": ["every interface is clean and at 0 K; the search lets the outer 3 to 4 Å of each crystal mix, which for a reactive metal can take up most or all of the contact, as that may be only 11 Å thick", "the search is short and can miss the lowest arrangement, and the barriers have no image lowering or band bending", "the k-mesh is shifted to leave out the zone's centre, so states at a band's very edge aren't sampled; a negative barrier means that the Fermi level lies in the band, and its size is rough", "VASP supplied the band edges' small steps from the k-mesh to the true extrema, and the spin–orbit shift"], "caution": "Some of these results are doubtful; see the notes after them.", "electron_barrier_eV": 0.95, "hole_barrier_eV": 1.28, "hse06_band_gap_eV": 2.23, "interface_energy_J_per_m2": 0.48, "interface_energy_with_no_reservoir_J_per_m2": 0.9, "values_are": "means over the cells", "cells_without_a_result": 0, "barrier_standard_error_eV": 0.14, "barrier_standard_error_is": "from the 0.14 eV by which such a contact's cells usually scatter", "chemical_potentials_against_the_elements_eV": {"Ga": -0.53, "P": -0.53, "V": -0.09, "Pd": -0.28}, "cells": [{"contact_face": "(110)", "contact_strains_percent": [-1.3, -1.3], "area_angstrom2": 63.0, "formula": "Ga35P39Pd12V49", "electron_barrier_eV": 0.95, "hole_barrier_eV": 1.28, "interface_energy_J_per_m2": 0.48, "rough_electron_barriers_at_the_semiconductors_upper_and_lower_faces_from_the_field_in_its_middle_eV": [0.81, 1.09], "k_mesh": [4, 4, 1], "largest_force_eV_per_angstrom": 0.083, "relaxation_settled": true, "thickest_mixed_layer_angstrom": 1.8, "contact_atoms": 61, "contact_atoms_over_3.6_angstrom_from_the_semiconductors": 35, "structure_from_the_learned_potential": {"lattice_angstrom": [[3.854, 5.45, 0.0], [-7.707, 5.45, 0.0], [0.023, -0.405, 36.137]], "species": ["Pd", "Pd", "Pd", "Pd", "V", "V", "V", "V", "V", "V", "V", "V", "V", "V", "V", "V", "P", "P", "P", "Ga", "P", "P", "P", "Ga", "Ga", "Ga", "Ga", "Ga", "Ga", "P", "P", "P", "Ga", "P", "Ga", "P", "Ga", "P", "Ga", "P", "Ga", "P", "Ga", "P", "Ga", "P", "Ga", "P", "Ga", "P", "Ga", "P", "Ga", "P", "Ga", "P", "Ga", "P", "Ga", "P", "Ga", "P", "Ga", "P", "Ga", "P", "Ga", "P", "Ga", "P", "Ga", "P", "Ga", "P", "P", "P", "Ga", "P", "Ga", "Ga", "Ga", "Ga", "P", "P", "Ga", "P", "V", "Ga", "V", "P", "P", "V", "V", "V", "P", "V", "V", "V", "V", "V", "V", "V", "V", "Pd", "Pd", "Pd", "Pd", "V", "V", "V", "V", "V", "V", "V", "V", "V", "V", "V", "V", "Pd", "Pd", "Pd", "Pd", "V", "V", "V", "V", "V", "V", "V", "V", "V", "V", "V", "V"], "cartesian_positions_angstrom": [[-1.895, 3.071, -14.652], [-1.898, 7.158, -14.648], [1.999, 4.414, -14.63], [-5.72, 5.898, -14.593], [0.545, 6.523, -13.87], [-4.352, 3.753, -13.855], [-3.274, 9.295, -13.828], [-0.46, 0.992, -13.701], [0.05, 3.792, -13.089], [-1.948, 5.098, -13.008], [-3.781, 6.505, -12.94], [-5.659, 7.86, -12.676], [-2.513, 2.369, -12.007], [2.392, 5.094, -11.966], [-1.463, 7.766, -11.943], [-6.175, 5.176, -11.952], [-0.033, 5.737, -11.735], [-3.689, 8.655, -11.622], [-3.844, 4.331, -11.593], [-0.077, 1.956, -11.391], [-5.837, 6.828, -9.874], [1.982, 6.967, -9.71], [-1.884, 6.98, -9.622], [-3.879, 10.723, -9.647], [-3.769, 5.587, -9.546], [0.004, 5.65, -9.345], [-5.792, 8.105, -7.779], [-1.925, 8.225, -7.672], [-1.9, 2.782, -7.692], [-3.849, 4.126, -7.706], [-3.89, 9.507, -7.676], [0.049, 4.065, -7.673], [-3.834, 5.457, -5.764], [-1.912, 6.822, -5.777], [-7.727, 5.451, -5.768], [-5.784, 6.788, -5.817], [0.014, 5.459, -5.751], [-1.927, 1.379, -5.795], [-1.927, 8.175, -3.854], [-3.854, 4.088, -3.854], [-5.781, 8.175, -3.854], [-3.854, 9.538, -3.854], [-1.927, 2.725, -3.854], [0.0, 4.088, -3.854], [-3.854, 5.45, -1.927], [-1.927, 6.812, -1.927], [-7.708, 5.45, -1.927], [-5.781, 6.812, -1.927], [0.0, 5.45, -1.927], [-1.927, 1.362, -1.927], [-1.927, 8.175, 0.0], [-3.854, 4.088, 0.0], [-5.781, 8.175, 0.0], [-3.854, 9.538, 0.0], [-1.927, 2.725, 0.0], [0.0, 4.088, 0.0], [-3.854, 5.45, 1.927], [-1.927, 6.812, 1.927], [-7.708, 5.45, 1.927], [-5.781, 6.812, 1.927], [0.0, 5.45, 1.927], [-1.927, 1.362, 1.927], [-1.927, 8.175, 3.854], [-3.854, 4.088, 3.854], [-5.781, 8.175, 3.854], [-3.854, 9.538, 3.854], [-1.927, 2.725, 3.854], [0.0, 4.088, 3.854], [-3.84, 5.431, 5.767], [-1.94, 6.818, 5.784], [-7.728, 5.451, 5.794], [-5.769, 6.773, 5.76], [-0.002, 5.466, 5.738], [-1.935, 1.365, 5.818], [0.038, 3.97, 7.576], [-3.84, 4.035, 7.703], [-2.021, 8.28, 7.623], [-3.927, 9.628, 7.788], [-5.703, 8.116, 7.669], [-1.91, 2.654, 7.804], [0.032, 5.446, 9.28], [-3.86, 5.434, 9.569], [-2.032, 6.952, 9.565], [-5.824, 6.724, 9.577], [-3.708, 10.543, 10.05], [-1.608, 1.835, 10.065], [0.01, 7.384, 10.718], [-3.432, 8.225, 11.226], [0.37, 1.882, 11.347], [-3.858, 4.113, 11.644], [-0.124, 5.214, 11.704], [-2.31, 6.076, 11.977], [-1.655, 3.333, 12.004], [-5.166, 6.139, 11.98], [2.031, 3.276, 12.318], [1.978, 6.106, 12.639], [-3.743, 10.292, 12.71], [0.039, 7.358, 13.071], [-1.782, 8.878, 13.083], [-4.155, 7.465, 13.702], [0.488, 1.976, 13.703], [-3.28, 4.747, 13.86], [-0.477, 4.674, 13.922], [-1.875, 2.608, 14.639], [1.998, 4.08, 14.589], [-5.72, 5.484, 14.622], [-1.868, 6.768, 14.699], [-4.276, 3.397, 15.555], [-0.428, 0.61, 15.472], [0.535, 6.076, 15.534], [-3.285, 8.836, 15.494], [-1.859, 4.69, 16.37], [-5.7, 7.484, 16.334], [0.082, 3.334, 16.357], [-3.811, 6.107, 16.364], [-1.381, 7.45, 17.213], [2.487, 4.738, 17.163], [-2.352, 1.996, 17.21], [-6.176, 4.751, 17.195], [0.066, 5.388, 18.06], [-3.779, 8.155, 18.066], [-3.788, 4.053, 18.083], [0.07, 1.321, 18.056], [-2.34, 6.097, 18.937], [1.518, 3.364, 18.942], [-1.386, 3.341, 18.945], [-5.231, 6.103, 18.944], [0.06, 7.44, 19.759], [-3.768, 10.196, 19.784], [2.011, 6.061, 19.782], [-1.865, 8.84, 19.791], [-3.316, 4.718, 20.614], [0.545, 1.989, 20.64], [-0.41, 4.722, 20.587], [-4.262, 7.466, 20.628]]}, "structure_relaxed_in_r2scan": {"lattice_angstrom": [[3.854, 5.45, 0.0], [-7.707, 5.45, 0.0], [-0.221, -0.8, 36.242]], "species": ["Pd", "Pd", "Pd", "Pd", "V", "V", "V", "V", "V", "V", "V", "V", "V", "V", "V", "V", "P", "P", "P", "Ga", "P", "P", "P", "Ga", "Ga", "Ga", "Ga", "Ga", "Ga", "P", "P", "P", "Ga", "P", "Ga", "P", "Ga", "P", "Ga", "P", "Ga", "P", "Ga", "P", "Ga", "P", "Ga", "P", "Ga", "P", "Ga", "P", "Ga", "P", "Ga", "P", "Ga", "P", "Ga", "P", "Ga", "P", "Ga", "P", "Ga", "P", "Ga", "P", "Ga", "P", "Ga", "P", "Ga", "P", "P", "P", "Ga", "P", "Ga", "Ga", "Ga", "Ga", "P", "P", "Ga", "P", "V", "Ga", "V", "P", "P", "V", "V", "V", "P", "V", "V", "V", "V", "V", "V", "V", "V", "Pd", "Pd", "Pd", "Pd", "V", "V", "V", "V", "V", "V", "V", "V", "V", "V", "V", "V", "Pd", "Pd", "Pd", "Pd", "V", "V", "V", "V", "V", "V", "V", "V", "V", "V", "V", "V"], "cartesian_positions_angstrom": [[-1.786, 3.199, -14.745], [-1.773, 7.319, -14.709], [2.133, 4.663, -14.762], [-5.6, 5.988, -14.718], [0.663, 6.646, -13.951], [-4.215, 3.898, -13.898], [-3.19, 9.451, -13.904], [-0.306, 1.186, -13.671], [0.176, 3.925, -13.198], [-1.861, 5.216, -13.077], [-3.682, 6.628, -12.981], [-5.462, 8.078, -13.145], [-2.234, 2.453, -12.069], [2.527, 5.326, -11.992], [-1.4, 7.883, -12.005], [-5.973, 5.284, -12.039], [0.056, 5.876, -11.817], [-3.634, 8.794, -11.697], [-3.689, 4.383, -11.628], [0.4, 2.143, -11.4], [-5.949, 6.711, -9.608], [2.024, 6.96, -9.78], [-1.895, 7.031, -9.662], [-3.927, 10.703, -9.595], [-3.796, 5.638, -9.599], [0.024, 5.732, -9.407], [-5.828, 8.102, -7.671], [-1.912, 8.232, -7.69], [-1.871, 2.775, -7.749], [-3.826, 4.136, -7.741], [-3.916, 9.455, -7.646], [0.046, 4.11, -7.706], [-3.823, 5.449, -5.786], [-1.908, 6.832, -5.78], [-7.743, 5.443, -5.779], [-5.792, 6.763, -5.754], [0.013, 5.465, -5.771], [-1.925, 1.396, -5.808], [-1.927, 8.175, -3.854], [-3.854, 4.088, -3.854], [-5.781, 8.175, -3.854], [-3.854, 9.538, -3.854], [-1.927, 2.725, -3.854], [0.0, 4.088, -3.854], [-3.854, 5.45, -1.927], [-1.927, 6.812, -1.927], [-7.708, 5.45, -1.927], [-5.781, 6.812, -1.927], [0.0, 5.45, -1.927], [-1.927, 1.362, -1.927], [-1.927, 8.175, 0.0], [-3.854, 4.088, 0.0], [-5.781, 8.175, 0.0], [-3.854, 9.538, 0.0], [-1.927, 2.725, 0.0], [0.0, 4.088, 0.0], [-3.854, 5.45, 1.927], [-1.927, 6.812, 1.927], [-7.708, 5.45, 1.927], [-5.781, 6.812, 1.927], [0.0, 5.45, 1.927], [-1.927, 1.362, 1.927], [-1.927, 8.175, 3.854], [-3.854, 4.088, 3.854], [-5.781, 8.175, 3.854], [-3.854, 9.538, 3.854], [-1.927, 2.725, 3.854], [0.0, 4.088, 3.854], [-3.834, 5.412, 5.788], [-1.948, 6.826, 5.803], [-7.706, 5.473, 5.806], [-5.736, 6.794, 5.772], [-0.005, 5.486, 5.718], [-1.935, 1.368, 5.796], [0.035, 3.934, 7.479], [-3.859, 4.011, 7.71], [-2.033, 8.242, 7.697], [-3.862, 9.709, 7.848], [-5.648, 8.181, 7.659], [-1.908, 2.629, 7.8], [0.058, 5.374, 9.192], [-3.936, 5.401, 9.573], [-2.14, 6.96, 9.682], [-5.668, 7.088, 9.754], [-3.942, 10.572, 10.191], [-1.629, 1.67, 9.962], [-0.007, 7.145, 10.75], [-3.83, 8.034, 11.092], [0.302, 1.986, 11.42], [-3.991, 3.902, 11.587], [-0.293, 4.972, 11.61], [-2.458, 5.907, 12.017], [-1.835, 3.1, 11.991], [-5.395, 5.797, 11.904], [1.775, 3.377, 12.534], [1.833, 5.872, 12.78], [-3.851, 10.035, 12.746], [-0.12, 7.101, 13.056], [-1.967, 8.6, 12.962], [-4.355, 7.25, 13.608], [0.351, 1.703, 13.726], [-3.451, 4.5, 13.823], [-0.476, 4.336, 13.828], [-2.027, 2.397, 14.648], [1.958, 3.84, 14.798], [-5.85, 5.216, 14.606], [-2.032, 6.469, 14.667], [-4.416, 3.13, 15.532], [-0.544, 0.417, 15.544], [0.401, 5.849, 15.534], [-3.357, 8.563, 15.442], [-1.994, 4.452, 16.35], [-5.816, 7.205, 16.363], [-0.062, 3.108, 16.357], [-3.936, 5.836, 16.351], [-1.499, 7.195, 17.21], [2.383, 4.531, 17.254], [-2.458, 1.758, 17.22], [-6.304, 4.491, 17.194], [-0.056, 5.148, 18.071], [-3.91, 7.907, 18.051], [-3.905, 3.8, 18.086], [-0.024, 1.094, 18.101], [-2.472, 5.844, 18.951], [1.402, 3.136, 18.962], [-1.488, 3.124, 18.958], [-5.342, 5.854, 18.94], [-0.078, 7.203, 19.771], [-3.868, 9.955, 19.799], [1.891, 5.865, 19.778], [-1.981, 8.571, 19.79], [-3.444, 4.47, 20.637], [0.433, 1.77, 20.676], [-0.547, 4.509, 20.63], [-4.355, 7.224, 20.617]]}}], "notes_on_the_results": {"notes": ["in cell 1 the two interfaces together are rich in the semiconductor's anions, as the search could choose among a face's endings and add atoms; a real contact with fewer to draw on could have another barrier", "in its cell the two crystals have mixed, so the interface isn't abrupt: the barrier there is that of the mixed layer found, and not of the contact's own crystal and face, and the interface energy includes the heat of that reaction, as far as this thin cell and short search let it go", "the search could add or remove atoms at the chemical potentials given, as if from a reservoir, and the interface energy includes what that gained; had the two crystals been their only source, with pure elements left over, the same cells would give 0.90 J/m², or less if those elements reacted in turn"]}, "run_times": ["structure search with the learned potential PET-MAD (135 atoms): 975 s on 16 vCPUs (AMD EPYC).", "r²SCAN relaxation in our DFT code (135 atoms): 446 s on 16 vCPUs (AMD EPYC).", "r²SCAN single point in our DFT code (135 atoms): 1,343 s on 16 vCPUs (Intel Xeon)."]}